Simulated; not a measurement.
{"formula": "Ge", "crystal": "Ge", "space_group": "Fd-3m", "property": "how much a point defect lowers the lattice thermal conductivity", "of": {"defect": "Cu on Ge's site", "site": "8a (0.125, 0.125, 0.125)", "charge": -2, "unpaired_electrons": 1, "masses_amu": {"Cu": 63.5, "Ge": 72.6}, "1e20_per_cm3_as_percent_of_the_atoms": 0.23}, "method": {"programs": "VASP 6.6.1, with our own scripts for the relaxations and force constants", "steps": ["The defect's spin and starting structure were taken from a separate search of ours in VASP, among several structures. By that search's energies in r²SCAN, set against HSE06's band edges, this is its stable charge for Fermi levels from 0.41 to 0.75 eV above the valence-band top, in a gap of 0.76 eV.", "The aim was to relax it in r²SCAN in supercells of 64 and 216 sites, and in HSE06 and PBEsol in 64, in a uniform background charge, and to take its force constants from moving the nearby atoms by ±0.02 Å, for its scattering of phonons. The runs have a cutoff of 420 eV and one k-point, away from Γ, but for r²SCAN's relaxation in the small supercell, which has 4 symmetric ones."], "sites_in_the_supercells": {"small": 64, "large": 216}}, "no_result": "Relaxed in r²SCAN, in the small supercell with 4 symmetric k-points, its highest filled level lies only 0.05 eV below the lowest empty one of that spin. Its vibrations would then mix those levels, which force constants don't describe.", "structure": {"host": {"cell_in_Å": {"r²SCAN": {"a": 5.68}, "HSE06": {"a": 5.675}, "PBEsol": {"a": 5.701}}, "sites_in_r²SCAN": [["Ge", "8a", 0.125, 0.125, 0.125]], "origin_choice": 2, "starting_structure": "a measured one from the Crystallography Open Database"}}, "notes": ["VASP prints its BRMIX warning once in a charged cell's first, rough run, since that starts from neutral atoms' density. That one is harmless."], "run_times": ["r²SCAN relaxation in VASP, 2 runs (64 atoms): 523 to 1,551 s each on 32 vCPUs (Intel Xeon)."]}